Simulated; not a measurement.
{"step": "Al(CH3)2BrCl* → Al(CH3)2Cl* + Br*", "face": "γ-TiAl(110)", "about": "Part of a network of reactions for the thermal atomic layer deposition of TiAl on itself. The slab was cut from the crystal at rev-vdW-DF2's lattice (a = 2.808, c = 4.064 Å), and is 8.4 Å thick, with its lowest 57% of atoms held and Al outermost. Its indices are those of the usual four-atom cell, whose a is √2 times that one. In rev-vdW-DF2 it had the lowest surface energy, by only 1 to 3%, of 8 endings of 5 low-index faces that aren't polar, each in its smallest cell, at chemical potentials midway between those of the film's equilibria with its two neighbouring solids. In rev-vdW-DF2's tests of this slab with Cl, CO and an adatom, a finer k-mesh than the energies' moved an energy of adsorption by up to 0.02 eV (1.3%), a wider cell (where the site was the same) by 0.02 eV (1.4%), and more held layers by 0.09 eV (6.0%), where the percentages are of those energies' mean size. The film is taken to be this form of the crystal, though it may grow in another, or be amorphous. The clean slab has no moment in rev-vdW-DF2, but r²SCAN+rVV10 has a magnetic state that is 5 meV an atom lower, which isn't used.", "method": "Plane-wave PAW DFT in our DFT code. rev-vdW-DF2 made the structures and vibrations, from starts that learned potentials proposed, and r²SCAN+rVV10, optB88-vdW and RPBE are single points on those structures. optB88-vdW is close kin to rev-vdW-DF2, so their agreement shows little, and RPBE has no dispersion, so it binds large fragments too weakly. A star marks what is adsorbed. Each fragment is alone in its cell on a clean face, where a film that grows is crowded and rough. Energies are electronic, with no zero-point energy unless they say so. The slab is Al48Ti36, with its lowest 48 atoms held, in a cell of 1.37 nm² by 27.5 Å, with a dipole correction. Its k-mesh is 2×2 shifted for structures and 3×3 for energies, which are extrapolated from a Gaussian smearing of 0.2 eV. Each energy had a search for lower electronic states. rev-vdW-DF2's also tested for a magnet, and the other methods have spin only where it found one. Wavenumbers are with the slab held still, so by the reduced mass the stretch of a bond to one of its atoms is too low, by up to about half where that atom is much the lighter. Reactants and products are each at their lowest found, and apart, from runs that aren't among those timed here. For a metal complex that any cycle doses, a whole silane, H2, O2, O3 and N2O, that is only among the forms in which it lands from the gas. Atoms count as bonded within 1.22 times the sum of their covalent radii plus 0.1 Å, and hollows of different stacking aren't told apart.", "search": "The learned potential PET-MAD began 18 scans and 40 guesses with the bonds half made, and refined the lowest, which it also tried at 24 other places. Another learned potential climbed from 32 copies of the lowest tops. DFT tried 3 of the lowest paths, and a lower one may exist. Moves between sites and conformers are taken to be faster than the step. One calculator jumped between all these structures, which is the likely cause of any warning on its trajectory's energy.", "known_errors": ["Against 15 barriers of small molecules on Ru, Rh, Ir and NiAl, derived from measurements (three are those of functionals that match molecular beams, one of them RPBE), the mean absolute error was 0.41 eV (46% of the mean size) in rev-vdW-DF2, 0.50 (55%) in r²SCAN+rVV10, 0.35 (39%) in optB88-vdW and 0.16 (18%) in RPBE. On average rev-vdW-DF2 put the 7 from the gas 0.56 eV (77%) too low, the 5 splittings on the surface 0.29 eV (31%) too low and the 3 recombinations 0.28 eV (22%) too high. In rev-vdW-DF2, 29 differences between them of over 0.2 eV (0.87 on average) were 58% off, and 86% had the right sign. So rev-vdW-DF2 missed our pass mark (0.2 eV and 25%, with differences under 50% off and 85% right in sign). RPBE met it. Trends between faces are barely tested. No measured case had a halogen, a precursor or a large ligand, or was on Mo or a silicide.", "In all 26 whole reactions that were checked against tabulated enthalpies (of metal halides, carbonyls and RuO₄), all four methods put the way from the gaseous precursor to the film too far uphill, by a mean 1.6 to 1.9 eV a molecule (47% to 57% of the mean size). Their spread doesn't show this error, and how it's shared among the steps is unknown.", "A random 162 steps were searched again on PET-MAD alone, about three times as hard and from another seed. In rev-vdW-DF2 its top was over 0.1 eV lower (about 14% of a typical barrier) in 24, and that much higher in 11. Only 10 of the lower ones were converged saddles that lead to the products, and those were at most 0.5 eV lower.", "As a test of the program alone, VASP made r²SCAN+rVV10 single points on the same structures for 1099 steps of smaller fragments without spin. Its barriers differed from our DFT code's by a mean 0.004 eV (0.6% of their mean size), and by at most 0.03."], "outcome": "The top is a saddle that was converged on DFT's forces, with a negative curvature along its mode. DFT relaxations from its two sides gave the structures before and after it. Those could stop at 0.05 eV/Å, so either may be a shelf and no true minimum.", "top_above_the_reactants_eV": {"rev-vdW-DF2": 0.52, "r²SCAN+rVV10": 0.56, "optB88-vdW": 0.54, "RPBE": 0.64, "range": "0.12 eV, 21% of their mean size (0.04 eV without RPBE)"}, "reaction_energy_eV": {"rev-vdW-DF2": -0.11, "r²SCAN+rVV10": -0.2, "optB88-vdW": 0.02, "RPBE": 0.11, "range": "0.31 eV, 282% of their mean size (0.22 eV without RPBE)", "signs": "differ, but only by RPBE's"}, "rates": {"about": "By transition-state theory, at kT/h over the highest in free energy of the top and the two sides, with no tunnelling, diffusion or count of equivalent paths. Where two fragments meet, a constant is per site, and is to be multiplied by both coverages. The adsorbate's atoms vibrate harmonically on a rigid slab, with imaginary modes and those under 50 cm⁻¹ raised to that, which understates the entropy of what is loosely bound.", "°C": [200, 300, 400], "forward": {"rev-vdW-DF2_zero_point_change_to_the_top_eV": -0.01, "rev-vdW-DF2_prefactor_over_the_top_at_300_°C_per_s": "5.0e+12", "log10_rate_constant_per_s": {"rev-vdW-DF2": [7.3, 8.3, 8.9], "r²SCAN+rVV10": [6.9, 7.9, 8.6], "optB88-vdW": [7.0, 8.0, 8.7], "RPBE": [6.0, 7.2, 8.0], "range": [1.3, 1.1, 0.9], "range_without_RPBE": [0.4, 0.4, 0.3]}}, "backward": {"rev-vdW-DF2_zero_point_change_to_the_top_eV": 0.01, "rev-vdW-DF2_prefactor_over_the_top_at_300_°C_per_s": "2.3e+13", "log10_rate_constant_per_s": {"rev-vdW-DF2": [6.6, 7.8, 8.6], "r²SCAN+rVV10": [5.2, 6.6, 7.6], "optB88-vdW": [7.7, 8.7, 9.4], "RPBE": [7.6, 8.6, 9.3], "range": [2.5, 2.1, 1.8], "range_without_RPBE": [2.5, 2.1, 1.8]}}}, "in_rev-vdW-DF2": {"apart": {"Al(CH3)2BrCl*": "Br to 1 Al; Cl to 1 Al", "Al(CH3)2Cl*": "Al to 4 Al and 1 Ti; C to 1 Al; Cl to 1 Al", "Br*": "Br to 2 Al"}, "along_the_path": {"before": {"eV_against_the_top_on_the_structures_mesh": -0.36, "parting_Al1–Br2_Å": 2.5, "bonded": "Br to 1 Al; Cl to 1 Al"}, "top": {"eV_against_the_top_on_the_structures_mesh": 0.0, "parting_Al1–Br2_Å": 2.76, "bonded": "Br to 1 Al; Cl to 1 Al"}, "after": {"eV_against_the_top_on_the_structures_mesh": -0.54, "parting_Al1–Br2_Å": 3.81, "bonded": "Al to 3 Al and 1 Ti; Br to 2 Al; C to 1 Al; Cl to 1 Al"}}, "at_the_top": {"bonds_to_the_slab_Å": {"Br2–Al(s)": [2.45], "Cl11–Al(s)": [2.32]}, "own_bonds_Å": {"Al1–Br2": 2.76, "Al1–C3": 1.96, "Al1–C7": 1.96, "Al1–Cl11": 2.44}, "bader_charge_e": -0.99, "bader_charges_e": {"Al1": 2.15, "Br2": -0.82, "C3": -0.72, "C7": -0.71, "Cl11": -0.89}, "work_function_eV": {"clean": 4.29, "with_it": 4.52}, "largest_move_of_a_slab_atom_Å": 0.17, "wavenumbers_cm-1": "65i 31i 26 33 41 52 90 112 128 136 139 185 188 216 236 527 583 672 685 699 716 1173 1178 1390 1392 1399 1403 2916 2928 2994 2997 3021 3034", "structure_Å": "Al1 0.00 0.00 2.97; Br2 -2.16 1.68 2.62; C3 -1.12 -1.52 3.52; H4 -0.95 -1.66 4.60; H5 -2.19 -1.35 3.37; H6 -0.82 -2.45 3.02; C7 0.96 1.49 3.81; H8 0.35 1.90 4.63; H9 1.13 2.32 3.10; H10 1.94 1.17 4.20; Cl11 1.99 -1.33 2.48; Al(s) -2.12 1.54 0.17; Al(s) 1.97 -1.25 0.16"}}, "run_times": ["a search for a fragment's poses with the learned potential PET-MAD (95 atoms): 1,565 s on 16 vCPUs (Intel Xeon).", "a search for a step's saddles with the learned potential PET-MAD (95 atoms): 1,831 s on 16 vCPUs (Intel Xeon).", "rev-vdW-DF2 search for a saddle and its ends in our DFT code, with the learned potential PET-MAD choosing the steps, 3 runs (95 atoms): 718 to 1,765 s each on 16 vCPUs (AMD EPYC, Intel Xeon).", "rev-vdW-DF2 relaxation of a slab in our DFT code (84 atoms): 24 s on 16 vCPUs (AMD EPYC).", "rev-vdW-DF2 single point on a slab in our DFT code, with a search for lower electronic states, 3 runs (84 to 95 atoms): 22 to 535 s each on 16 vCPUs (AMD EPYC, Intel Xeon).", "r²SCAN+rVV10 single point on a slab in our DFT code, with a search for lower electronic states, 2 runs (84 to 95 atoms): 122 to 188 s each on 16 vCPUs (AMD EPYC).", "optB88-vdW single point on a slab in our DFT code, with a search for lower electronic states, 2 runs (84 to 95 atoms): 37 to 72 s each on 16 vCPUs (AMD EPYC).", "RPBE single point on a slab in our DFT code, with a search for lower electronic states, 2 runs (84 to 95 atoms): 27 to 69 s each on 16 vCPUs (AMD EPYC, Intel Xeon).", "searches for saddles and their ends with a learned potential, and not DFT (95 atoms): 18 s on one shared H100.", "rev-vdW-DF2 relaxation of a held top in our DFT code, with the learned potential PET-MAD choosing the steps (95 atoms): 81 s on 16 vCPUs (Intel Xeon).", "rev-vdW-DF2 force constants of an adsorbate by finite differences in our DFT code, 2 runs (95 atoms): 1,399 to 1,878 s each on 16 vCPUs (Intel Xeon)."]}